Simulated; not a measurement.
{"stack": "amorphous Ta₂O₅ between TiN(001) electrodes with 5.2 more O per nm²", "model": "The clean cell has 282 atoms and an area of 116 Å², with sides of 10.8 and 10.8 Å. It repeats the electrode and the oxide with no vacuum, so it's a shorted capacitor with two interfaces, whose outer planes of metal are 21.3 Å apart. The electrode is 5 atomic planes of rock-salt TiN(001). It has r²SCAN's lattice. The oxide has 6 O atoms beyond its formula for each interface. So thin a glass lies partly in layers along the electrodes. The learned potential PET-MAD melted the oxide and cooled it over 19 ps to its bulk's density, with springs that kept the electrode whole and the layers from mixing. r²SCAN took the lowest of 3 such stacks, tried 28 local disturbances on it (none of the last round lowered it by over 0.06 eV), and relaxed its atoms and period. It is one model, and a real interface has many structures. A barrier comes from a straight line through the oxide's inner potentials, extended towards the metal, though in a glass they can bend. ", "method": "Plane-wave PAW DFT, with waves that fade out about a cutoff of 510 eV and end at 561, a shifted 2×2×1 k-mesh and 0.2 eV of Gaussian smearing, extrapolated to none. The meta-GGA r²SCAN relaxed all the atoms. The screened hybrid HSE06, the meta-GGA LAK and the GGA PBEsol are single points on its structures. Each functional's last run had a search for lower electronic states, and a free spin unless a note says otherwise. A hybrid gives the oxide the widest gap of these, and is the least suited to the metal. The edges of amorphous Ta₂O₅ are the mean highest filled and lowest empty levels of 6 bulk cells of about 100 atoms. They lie in its bands' tails, lack spin–orbit coupling, and in HSE06 scatter by 0.08 and 0.06 eV. Learned potentials quenched those cells, which were picked from more for a low energy and a wide gap, and DFT relaxed them. The edges are lined up by the potential at the oxide's inner atoms, and followed along its slope to 2 Å from the metal's outer plane.", "known_errors": "Against 10 measured barriers for electrons, in stacks with stoichiometric interfaces, HSE06 was 1.34 eV off on average (42% of their size), mostly too low. That failed our check, as it did no better between like cases than predicting no change. Against 8 measured barriers for electrons, in stacks with oxidised interfaces, HSE06 was 0.80 eV off on average (25% of their size), mostly too low. That failed our check, as it did no better between like cases than predicting no change. A defect's shift of the barrier had the measured sign in 9 of 9 cases in HSE06, as a median over sites, though 7 of those medians were under 0.1 eV. No formation energy or size of a shift was checked.", "barriers_from_the_fermi_level_eV": {"interface 1": {"electrons": {"HSE06": 1.35, "LAK": 1.17, "r²SCAN": 1.09, "PBEsol": 0.96}, "holes": {"HSE06": 3.43, "LAK": 2.74, "r²SCAN": 2.63, "PBEsol": 2.3}}, "interface 2": {"electrons": {"HSE06": 2.02, "LAK": 1.75, "r²SCAN": 1.66, "PBEsol": 1.45}, "holes": {"HSE06": 2.76, "LAK": 2.16, "r²SCAN": 2.07, "PBEsol": 1.81}}}, "rise_of_an_electron's_energy_towards_interface_2_eV_per_nm": {"HSE06": {"amorphous Ta₂O₅": 0.39}, "LAK": {"amorphous Ta₂O₅": 0.33}, "r²SCAN": {"amorphous Ta₂O₅": 0.33}, "PBEsol": {"amorphous Ta₂O₅": 0.29}}, "bader_electrons_gained_by_the_electrode_per_nm2_of_interface": {"HSE06": -5.61, "LAK": -5.57, "r²SCAN": -5.42, "PBEsol": -5.13}, "states_at_the_fermi_level_per_eV_and_oxide_atom_by_distance_from_interface_1": {"HSE06": {"3 Å": 0.01, "5 Å": 0.0, "8 Å": 0.0, "10 Å": 0.0, "13 Å": 0.0, "16 Å": 0.0, "19 Å": 0.009}, "LAK": {"3 Å": 0.018, "5 Å": 0.001, "8 Å": 0.0, "10 Å": 0.0, "13 Å": 0.0, "16 Å": 0.0, "19 Å": 0.016}, "r²SCAN": {"3 Å": 0.02, "5 Å": 0.002, "8 Å": 0.0, "10 Å": 0.0, "13 Å": 0.0, "16 Å": 0.001, "19 Å": 0.018}, "PBEsol": {"3 Å": 0.028, "5 Å": 0.003, "8 Å": 0.0, "10 Å": 0.0, "13 Å": 0.0, "16 Å": 0.001, "19 Å": 0.024}}, "bonds_from_the_electrode_to_the_oxide_in_r²SCAN": {"interface 1": {"N–Ta": {"per_nm2": 0.9, "mean_angstrom": 2.81}, "Ti–O": {"per_nm2": 11.2, "mean_angstrom": 1.88}}, "interface 2": {"N–Ta": {"per_nm2": 0.9, "mean_angstrom": 2.81}, "Ti–O": {"per_nm2": 10.3, "mean_angstrom": 1.81}}}, "structure_in_r²SCAN": {"lattice_angstrom": [[10.79, 0.0, 0.0], [0.0, 10.79, 0.0], [-1.191, 1.031, 29.921]], "atoms_angstrom": ["N 15.03 6.74 0.26", "N 15.86 2.54 0.27", "N 13.41 4.22 0.23", "N 10.89 5.89 0.26", "Ti 15.46 4.63 -0.05", "Ti 12.99 6.37 -0.11", "N 16.74 -1.56 0.29", "N 14.21 0.10 0.39", "N 11.77 1.74 0.30", "N 9.24 3.35 0.31", "N 6.78 5.02 0.29", "Ti 16.31 0.49 0.40", "Ti 13.84 2.03 -0.20", "Ti 11.40 3.80 0.10", "Ti 8.81 5.36 -0.14", "N 12.59 -2.39 0.29", "N 10.08 -0.76 0.31", "N 7.57 0.88 0.31", "Ti 14.67 -1.89 -0.09", "Ti 12.13 -0.35 0.11", "Ti 9.66 1.36 0.04", "Ti 7.14 2.92 0.10", "N 8.41 -3.27 0.25", "Ti 10.45 -2.87 0.02", "Ti 7.98 -1.16 -0.01", "Ti 6.36 -3.64 0.10", "N 15.47 4.64 2.31", "N 12.98 6.30 2.31", "Ti 15.04 6.70 2.31", "N 16.30 0.49 2.34", "N 13.81 2.16 2.38", "N 11.33 3.81 2.30", "N 8.83 5.46 2.33", "Ti 15.85 2.61 2.38", "Ti 13.41 4.22 2.32", "Ti 10.90 5.89 2.32", "N 14.64 -2.00 2.34", "N 12.14 -0.35 2.32", "N 9.67 1.32 2.33", "N 7.16 2.97 2.31", "Ti 16.71 -1.64 2.38", "Ti 14.18 0.08 2.40", "Ti 11.75 1.74 2.36", "Ti 9.24 3.40 2.35", "Ti 6.76 5.06 2.33", "N 10.49 -2.84 2.31", "N 8.00 -1.18 2.32", "Ti 12.59 -2.43 2.33", "Ti 10.08 -0.77 2.35", "Ti 7.64 0.90 2.39", "N 6.34 -3.67 2.30", "Ti 8.42 -3.26 2.34", "N 15.06 6.71 4.45", "N 15.89 2.57 4.48", "N 13.40 4.23 4.44", "N 10.90 5.88 4.44", "Ti 15.47 4.64 4.46", "Ti 12.98 6.29 4.48", "N 16.72 -1.60 4.47", "N 14.23 0.07 4.48", "N 11.73 1.73 4.46", "N 9.24 3.39 4.47", "N 6.76 5.05 4.48", "Ti 16.31 0.48 4.43", "Ti 13.82 2.15 4.53", "Ti 11.32 3.82 4.45", "Ti 8.83 5.46 4.46", "N 12.56 -2.42 4.44", "N 10.07 -0.76 4.46", "N 7.59 0.90 4.49", "Ti 14.64 -2.01 4.48", "Ti 12.15 -0.35 4.45", "Ti 9.65 1.32 4.47", "Ti 7.17 2.98 4.47", "N 8.41 -3.25 4.46", "Ti 10.48 -2.85 4.47", "Ti 8.00 -1.18 4.46", "Ti 6.35 -3.67 4.44", "N 15.49 4.63 6.62", "N 12.98 6.29 6.60", "Ti 15.10 6.68 6.56", "N 16.31 0.49 6.60", "N 13.82 2.14 6.64", "N 11.32 3.81 6.59", "N 8.82 5.47 6.60", "Ti 15.94 2.58 6.59", "Ti 13.42 4.23 6.55", "Ti 10.86 5.87 6.54", "N 14.64 -2.02 6.59", "N 12.15 -0.35 6.59", "N 9.65 1.32 6.63", "N 7.18 2.98 6.65", "Ti 16.73 -1.59 6.58", "Ti 14.23 0.06 6.57", "Ti 11.70 1.71 6.56", "Ti 9.22 3.40 6.60", "Ti 6.76 5.07 6.63", "N 10.48 -2.83 6.59", "N 8.00 -1.17 6.62", "Ti 12.56 -2.41 6.53", "Ti 10.06 -0.74 6.57", "Ti 7.60 0.90 6.60", "N 6.34 -3.67 6.60", "Ti 8.38 -3.27 6.60", "N 15.05 6.68 8.65", "N 15.91 2.55 8.68", "N 13.40 4.21 8.58", "N 10.89 5.88 8.61", "Ti 15.42 4.59 9.03", "Ti 12.98 6.28 8.75", "N 16.71 -1.59 8.60", "N 14.23 0.08 8.64", "N 11.76 1.72 8.61", "N 9.27 3.43 8.63", "N 6.75 5.08 8.74", "Ti 16.31 0.47 8.98", "Ti 13.81 2.13 8.64", "Ti 11.32 3.84 8.78", "Ti 8.85 5.54 9.13", "N 12.55 -2.44 8.57", "N 10.07 -0.73 8.66", "N 7.60 0.91 8.71", "Ti 14.61 -2.06 8.72", "Ti 12.13 -0.34 8.93", "Ti 9.70 1.32 8.98", "Ti 7.22 3.00 8.93", "N 8.39 -3.26 8.65", "Ti 10.52 -2.82 8.72", "Ti 8.00 -1.17 8.96", "Ti 6.29 -3.65 9.05", "O 8.16 7.76 12.84", "O 6.73 11.14 18.22", "O 4.60 -2.04 25.62", "O -2.27 8.98 18.00", "Ta 0.09 11.83 17.13", "O 2.17 6.14 10.64", "Ta 4.34 7.19 26.75", "O -1.65 12.94 23.31", "Ta 3.56 5.91 22.17", "O 0.44 15.19 18.75", "Ta -2.93 0.47 14.71", "O -4.78 1.04 15.73", "O -3.72 10.62 21.13", "O -6.69 10.07 18.62", "O -2.40 6.54 17.85", "Ta 1.67 0.88 26.82", "O 2.44 4.25 25.35", "O 7.08 10.71 28.11", "Ta 3.93 3.08 12.32", "O 0.46 7.62 25.02", "Ta -7.15 8.84 20.32", "O -8.27 10.41 20.64", "Ta -5.41 -0.49 17.06", "O -8.07 7.49 21.15", "O -1.59 17.06 20.45", "O -1.58 7.21 26.42", "Ta 7.54 3.46 12.59", "O 1.87 12.62 20.75", "O 3.70 5.86 28.14", "Ta 3.11 11.88 19.14", "O -5.97 9.27 21.63", "Ta -13.51 9.22 21.84", "O -5.17 3.96 15.34", "O 5.25 0.23 10.71", "Ta -1.63 5.42 26.73", "O -1.26 10.75 14.13", "Ta 0.63 10.15 13.95", "Ta 3.44 10.45 11.41", "O 0.80 11.92 13.13", "O 5.63 7.56 13.62", "O -3.56 9.66 15.77", "Ta 7.21 6.28 21.17", "O -3.79 5.11 19.52", "O 7.08 10.36 13.23", "O 10.72 11.46 28.14", "O 3.01 1.46 25.68", "O 4.25 9.76 15.55", "O 9.36 9.25 28.16", "O -8.27 8.01 17.32", "Ta -1.45 7.77 19.37", "O -1.23 3.48 12.72", "O -5.74 -2.64 28.20", "Ta -1.11 11.47 24.40", "Ta -6.35 -1.67 23.77", "O -3.84 5.12 13.20", "O 12.68 2.52 28.04", "Ta -7.46 13.74 24.35", "O 1.55 11.26 18.20", "O 3.64 8.82 10.54", "O -2.01 10.10 23.33", "O -3.17 14.10 17.46", "O 4.21 7.28 23.39", "O 1.81 5.94 23.23", "O 1.96 3.69 12.67", "Ta 8.79 0.40 27.42", "O -4.11 2.30 22.33", "O 7.03 6.31 15.78", "O -9.00 2.43 23.33", "O -1.23 9.99 25.87", "O 1.71 8.51 14.92", "O -5.05 -2.41 17.22", "Ta 5.57 5.78 14.46", "O 10.15 -5.96 28.19", "Ta 1.76 4.30 17.29", "O 3.81 12.81 14.03", "O -3.34 7.58 22.63", "O -6.25 7.52 19.26", "O -6.14 12.09 20.34", "O 5.75 2.75 12.49", "O -1.15 9.05 20.79", "O 0.54 -0.31 15.86", "O 10.02 12.28 10.79", "O -5.64 3.05 25.28", "O 8.55 2.19 28.20", "Ta -2.82 8.05 16.49", "O -2.87 15.55 22.22", "Ta 0.82 7.64 16.45", "O -10.69 7.78 18.25", "O 0.40 11.05 23.07", "O -1.91 1.05 16.50", "O -6.81 4.33 23.14", "O 4.28 4.28 10.78", "Ta -9.61 3.61 20.30", "Ta 0.21 2.57 12.02", "Ta -6.66 17.79 17.53", "Ta -0.94 7.23 12.10", "O 8.34 12.01 25.76", "Ta 2.19 5.69 12.39", "O 2.89 5.58 18.02", "Ta -2.72 1.64 18.31", "Ta -3.69 15.91 17.71", "O 10.53 5.04 25.46", "O -4.97 10.41 23.54", "O 7.53 3.15 10.73", "O -5.30 5.93 25.98", "O -9.81 5.81 16.21", "Ta 6.69 8.79 12.20", "Ta -2.30 13.86 21.80", "O -5.49 16.23 17.50", "Ta 6.08 4.18 26.37", "O -6.62 12.12 17.34", "O 2.38 4.81 20.96", "Ta -0.07 8.56 26.53", "O -6.82 12.23 22.92", "O 7.63 6.00 28.07", "O 2.49 13.75 18.75", "O 10.49 7.99 10.57", "O 12.12 -0.96 26.32", "O -2.93 4.26 25.87", "O 14.00 1.72 11.19", "O -1.07 7.93 15.77", "O 11.42 3.74 10.57", "Ta -5.17 11.66 21.97", "Ta 3.77 8.59 14.13", "O -2.81 2.41 20.06", "O -0.92 12.00 18.77", "O 2.56 -0.75 13.18", "O -7.70 3.52 16.18", "Ta -8.74 0.73 22.44", "Ta 1.38 5.90 24.98", "O 4.76 9.51 12.68", "Ta 4.57 2.43 15.67", "O 0.28 12.15 25.57", "O 7.77 9.51 10.75", "O 5.33 16.77 21.39", "O -14.19 7.95 20.16", "O 0.57 13.50 16.60", "O 7.75 2.24 14.02", "O 0.37 6.04 12.85", "O 4.18 6.89 15.44", "O 6.17 7.46 10.80", "O -0.09 8.75 12.99", "O 1.61 10.45 10.69", "O 2.90 7.27 13.02", "O 9.00 5.83 10.90", "O 4.06 4.97 13.31", "O -7.96 9.96 23.44", "O 5.84 3.74 28.14", "O 11.58 -3.17 28.05", "O 2.65 6.87 26.03", "O 10.32 3.42 21.22", "O 2.72 10.55 28.19"]}, "run_times": ["relaxation with r²SCAN (282 atoms): 140 s on 16 vCPUs (AMD EPYC).", "single point with r²SCAN (282 atoms): 612 s on 32 vCPUs (AMD EPYC).", "single point with HSE06 (282 atoms): 228 s on one H200.", "single point with LAK (282 atoms): 669 s on 32 vCPUs (AMD EPYC).", "single point with PBEsol (282 atoms): 450 s on 32 vCPUs (AMD EPYC)."]}